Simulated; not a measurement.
{"formula": "IrAl", "space_group": "Pm-3m", "property": "relaxed structure and ground state", "method": {"name": "LDA", "program": "dft", "in_general": "The crystal is relaxed with density functional theory in a plane-wave PAW code, using LDA, the local density approximation, with spin. DFT starts from a learned potential's guess (PET-MAD or PET-OMat) where that lies near the starting structure, and from the starting structure too where the guess goes far. A few collinear magnetic orders are tried wherever a moment survives, and the relaxation keeps the starting symmetry unless such an order lowers it. All this is at 0 K, for perfectly ordered crystals, without zero-point energy, spin–orbit coupling, a Hubbard U or long-range dispersion forces.", "caveats": ["Its PAW files were made for PBE, and in tests two programs' LDA formation energies typically differed by 0.01 eV per atom, and by 0.02 in oxides."]}, "values": {"volume_Å3_per_atom": 13.09, "density_g_per_cm3": 13.9, "formation_energy_eV_per_atom": -0.954, "band_gap_eV": 0.0, "magnetic_order": "none"}, "structure": {"cell": {"a": 2.969}, "sites": [["Ir", "1a", 0, 0, 0], ["Al", "1b", 0.5, 0.5, 0.5]], "relaxed_in": "LDA", "starting_structure": "a calculated one from the Open Quantum Materials Database", "before_relaxation": {"space_group": "Pm-3m", "cell": {"a": 2.998}, "sites": [["Ir", "1a", 0, 0, 0], ["Al", "1b", 0.5, 0.5, 0.5]]}}, "notes_on_the_results": {"notes": ["Relaxed IrAl: space group Pm-3m, 2 atoms in the primitive cell, 13.09 Å³ per atom, 13.90 g/cm³", "Neighbours: Ir has 8 Al at 2.57 Å and 6 Ir at 2.97 Å. Al has 8 Ir at 2.57 Å and 6 Al at 2.97 Å.", "Formation energy: −0.954 eV per atom, from fcc Ir (space group Fm-3m) and fcc Al (space group Fm-3m).", "Magnetism: no moments. No lower state came from starting with parallel spins.", "Band gap (LDA): none, so it is a metal. Its electrons could fill whole bands, but these overlap the next by at least 1.70 eV. The density of states at the Fermi level, averaged over about 0.1 eV, is 0.19 per eV per atom."]}, "run_times": {"this_calculation": ["The learned potential PET-MAD, first guess at the structure, which DFT may not use (2 atoms): 12 s on 4 vCPUs (AMD EPYC).", "LDA single point, 4 runs (2 atoms): from 4 s (500 k-points, spin-polarised) to 10 s (2,048 k-points, spin-polarised, light settings) on 4 vCPUs (Intel Xeon), summing to 32 s.", "LDA relaxation, 2 runs (2 atoms, 5 steps): 19 s (3,456 k-points) and 19 s (8,788 k-points) on 4 vCPUs (Intel Xeon).", "LDA single point with band energies (2 atoms, 13×13×13 k-mesh, bands at 288 k-points): 11 s on 4 vCPUs (Intel Xeon).", "Together these used 6.2 vCPU-minutes."]}}